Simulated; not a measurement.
{"formula": "BaBiRuO6", "space_group": "P312", "property": "magnetic ground state among collinear orders", "method": {"name": "r²SCAN", "program": "dft", "known_error": "On insulators without a U in our tests, it told rightly whether a magnet has a net moment or is an antiferromagnet in 124 of 135, missed measured ordered moments by 0.4 μB on average, and gave an order to 9 of 22 that really have none. Its competing phases and elements may have used any of our builds. Put on one zero, their energies agreed within 0.13 meV per atom in nine of ten, but about one magnetic run in fifty ended in another state."}, "notes": ["The moments are spins alone, and a site's is that within a sphere whose radius is about 0.4 of its atom's shortest bond. That holds only a third to three quarters of a 4d or 5d ion's spin.", "The values with spin–orbit coupling rest on a further run, with no atom moved and the spins started along c. All the others leave it out.", "The magnetic orders were compared without spin–orbit coupling, which is strong on Ru, and can change which is lowest."], "caution": "Some of these results are doubtful; see the notes after them.", "structure": {"cell": {"a": 5.432, "c": 5.736}, "sites": [["Ba", "1a", 0, 0, 0], ["Bi", "1d", "1/3", "2/3", 0.5], ["Ru", "1f", "2/3", "1/3", 0.5], ["O", "6l", 0.3918, 0.0242, 0.6959]], "relaxed_in": "r²SCAN", "starting_structure": "a calculated one from the Alexandria database"}, "values": {"magnetic_order": "antiferromagnetic", "kind_of_order_is_decided_in_this_method": true, "net_moment_μB_per_formula_unit": 0.0, "site_moments_μB": {"Ru": [1.46, -1.46], "O": [0.13, -0.13, 0.09, -0.09]}, "with_spin_orbit": {"sizes_of_spin_moments_μB": {"Ru": 1.46}}, "without_it_on_the_same_k_points": {"sizes_of_spin_moments_μB": {"Ru": 1.46}}, "list_of_orders": [{"order": "the ground state's order (spins opposed in 2/3 of the Ru–Ru pairs at 5.43 Å and half at 5.74 Å)", "energy_meV_per_magnetic_atom": -50}, {"order": "spins opposed in 2/3 of the Ru–Ru pairs at 5.43 Å and all at 5.74 Å", "energy_meV_per_magnetic_atom": -49}, {"order": "spins opposed in 2/3 of the Ru–Ru pairs at 5.43 Å and none at 5.74 Å", "energy_meV_per_magnetic_atom": -49}, {"order": "spins opposed in none of the Ru–Ru pairs at 5.43 Å and all at 5.74 Å", "energy_meV_per_magnetic_atom": -2.9}, {"order": "parallel spins", "energy_meV_per_magnetic_atom": 0}]}, "ground_state": {"method": "r²SCAN", "program": "dft", "energy_above_hull_meV_per_atom": 12}, "notes_on_the_results": {"notes": ["By their coarse meshes of k-points, the list's energies can be several meV off.", "Spins are opposed in 2/3 of the Ru–Ru pairs at 5.43 Å and in half at 5.74 Å.", "This is the lowest state found from six collinear starts. The list's distances and energies, per Ru, are from rougher runs with fewer k-points, on the structure relaxed from parallel spins. With the two compared states relaxed and with the full k-points, this state lies 52 meV per Ru below parallel spins. The list leaves out the state without moments, which lies at +714.", "By our own fit to the orders' energies, the Ru–Ru pairs at 5.43 Å favour opposed spins, yet this order has 1/3 of them parallel. So a non-collinear order, which this search leaves out, is likely to be lower.", "In its magnetic order, a distortion shifts atoms by up to 0.01 Å, which is averaged out in the structure that is given.", "Without a U, the gap in r²SCAN of a compound with moments on an open d shell can be several times too narrow."]}}